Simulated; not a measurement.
{"formula": "FePO4·2H2O", "space_group": "P2_1/c", "property": "lattice thermal conductivity", "of": {"temperature_K": 300}, "method": {"name": "the phonons' Boltzmann equation with three-phonon, four-phonon and isotope scattering but none by spins, and wave-like tunnelling between branches, on forces from r²SCAN+U", "program": "The DFT code, phono3py 4.13 and FourPhonon 1.3, with our own scripts for the force constants", "known_error": "In our tests near 300 K, some in PBEsol, crystals that were too anharmonic for this method or had imaginary modes came out at 0.3 to 4 times the measured value."}, "notes": ["The forces are those of the antiferromagnetic state that was calculated, at 0 K. Heat that the spins carry is left out, and so is their scattering of phonons. That scattering would lower the lattice's part, above all where the spins are disordered. In our test at 300 K, MnF₂, MnO and MnTe, and NiO and Fe₂O₃ with a U, came out at 0.7 to 1.4 times their measured conductivities, but Cr₂O₃ at 3.4 times.", "An element's sites are numbered in the order in which the structure lists them.", "Wavevectors q are in the reciprocal axes of the conventional cell.", "The remaining notes are on the crystal's structure and ground state.", "In our tests on oxides, the gap in r²SCAN with a U missed measured ones by 0.5 eV on average, and was about as often too wide as too narrow.", "r²SCAN+U can choose the wrong magnetic order, or give one to a crystal that really has none."], "caution": "Some of these results are doubtful; see the notes after them.", "values": {"conductivity_W_per_m_K": null}, "structure": {"cell": {"a": 5.26, "b": 10.019, "c": 9.917, "beta": 119.45}, "sites": [["Fe", "4e", 0.1245, 0.1749, 0.2097], ["H", "4e", 0.0898, 0.0372, 0.7471], ["H", "4e", 0.3483, 0.1567, 0.519], ["H", "4e", 0.3618, 0.5582, 0.2958], ["H", "4e", 0.4072, 0.6846, 0.0239], ["P", "4e", 0.2625, 0.6432, 0.673], ["O", "4e", 0.0591, 0.6721, 0.7402], ["O", "4e", 0.1438, 0.7081, 0.5124], ["O", "4e", 0.1488, 0.5575, 0.2506], ["O", "4e", 0.2869, 0.0093, 0.1632], ["O", "4e", 0.4036, 0.1398, 0.4399], ["O", "4e", 0.4342, 0.2038, 0.7181]], "relaxed_in": "r²SCAN+U (U = 2.5 eV on Fe)", "starting_structure": "a measured one from the Crystallography Open Database"}, "ground_state": {"method": "r²SCAN+U", "program": "dft", "energy_above_hull_meV_per_atom": 0, "magnetic_order": "antiferromagnetic"}, "notes_on_the_results": {"notes": ["The conductivity isn't settled, since the calculation gives its phonons a mean width of 9.2% of their frequencies, which is too wide for the method, whose limit is 8%. That width may be the method's error, since the crystal has stiff bonds, with phonons up to 3553 cm⁻¹, and where such bonds swing, as in a molecular ion, this method can overstate four-phonon scattering. Without four-phonon scattering, whose calculated rates are unsure once they are so high, the mean width would be 2.8%. The fitted force constants give no imaginary phonon.", "The mesh of phonons is too coarse for it. The solution itself came to 1.93 W/(m K), as a mean over directions. That and the figures below may be far off, and count as no values. In our tests, crystals that were too anharmonic mostly came out at 0.4 to 0.9 times their measured conductivities, but CuI at 4 times. The force constants were fitted to the forces in 70 randomly displaced supercells, with Born charges found by perturbation theory with PBEsol+U, on the crystal as relaxed in that, with a U of 3.5 eV on Fe.", "By direction, the solution came to 2.33 W/(m K) along a, 1.55 along b and 1.97 along c, and its principal values are 1.55, 1.92 and 2.34. The lowest lies along b.", "The heat capacity is 2.38 MJ/(m³ K). In displacements as large as classical thermal motion's, the cubic forces are 16% of the harmonic ones. The strongest bonds set that figure, which says little of a loosely held atom. Over all the modes, most of which carry little heat, the phonons' widths are on average 9.2% of their frequencies, and would be 2.8% without four-phonon scattering. Four-phonon collisions make 31% of the scattering of those that carry the heat.", "Half of the heat is carried by phonons below 73 cm⁻¹, and nine tenths below 187, in a spectrum that reaches 3553 and whose widest gap runs from 1658 to 3147. Half is carried by free paths of over 8.8 nm, in modes that hold 0.68% of the heat capacity. Half is carried by phonons that are faster than 3.0 km/s, and half by those that live longer than 2.9 ps. These medians follow whichever modes still carry the heat, so more scattering can raise them.", "By frequency, in steps of 50 cm⁻¹ from zero, the shares of the heat are 25, 49, 12, 6, 3 and 2%, with 3% above 300. By branch, counted from the lowest at each wavevector, the first 6 carry 22, 26, 6, 12, 6 and 2%, and the other 138 together 25%.", "These are the 8 modes with the largest shares of the heat on this mesh of 63 wavevectors, each with its number of equivalent wavevectors, its frequency, speed and lifetime, and their joint share: branch 4 at q = (1/7, 0, 0), ×2, 73 cm⁻¹, 6.5 km/s, 5.7 ps, 8.6%; branch 1 at q = (1/7, 0, −1/3), ×2, 45 cm⁻¹, 3.9 km/s, 7.7 ps, 5.0%; branch 2 at q = (1/7, 0, 0), ×2, 41 cm⁻¹, 3.8 km/s, 9.4 ps, 4.9%; branch 2 at q = (1/7, 0, −1/3), ×2, 50 cm⁻¹, 3.7 km/s, 7.2 ps, 4.3%; branch 2 at q = (0, 1/3, 0), ×2, 44 cm⁻¹, 3.6 km/s, 6.4 ps, 3.8%; branch 1 at q = (1/7, 0, 0), ×2, 38 cm⁻¹, 3.6 km/s, 7.6 ps, 3.6%; branch 1 at q = (0, 1/3, 1/3), ×4, 59 cm⁻¹, 3.3 km/s, 4.3 ps, 3.5%; branch 2 at q = (1/7, 1/3, −1/3), ×4, 62 cm⁻¹, 3.6 km/s, 3.5 ps, 3.4%. The modes nearest Γ also stand for the longer waves that the mesh misses, so their shares, and those of the lowest frequencies, depend on the mesh. The four-phonon rates are sampled at random, so the lifetime and share of a mode that is scattered mostly that way can be far off.", "It would be 36% higher without four-phonon scattering, the same with one isotope of each element, and the same by relaxation times, which treat every collision as resisting the flow. Tunnelling between modes gives 34% of it, or 0.65 W/(m K), which is left out of the shares of the heat above. Our own correction for the longest sound waves, which phono3py's mesh samples poorly, gives 15% of the conductivity. In grains of 100 nm, whose walls scatter every phonon, it is 1.75 W/(m K), or 91% as much. That includes 0.65 W/(m K) of tunnelling, which was calculated again with the walls' scattering added to the modes' widths. Of the heat in those grains, tunnelling aside, half is carried below 73 cm⁻¹ and nine tenths below 199, and the lowest three branches carry 51%. With tunnelling, the conductivity within such a grain is 2.06 W/(m K) along a, 1.47 along b and 1.79 along c. Tunnelling isn't calculated again for the mean values without four-phonon scattering and with one isotope of each element, but is held at 0.65 W/(m K).", "By the fitted force constants, the lowest optical mode at Γ is 51 cm⁻¹, with 59% of its kinetic energy on O (18% on O3 and 14% on O1) and 32% on Fe; and the lowest mode of the waves that double the cell, at q = (0, 1/2, 0), is 45 cm⁻¹, with 57% of its kinetic energy on O (17% on O3 and 11% on O1), 29% on Fe and 12% on P. A mode can be low because its atoms are heavy, so these shares needn't show which atom is held most loosely.", "At 300 K its phonons are strongly damped. Heat then also shifts their frequencies, which is left out, and can change the value by a third or more. The widths and the four-phonon share may be too high, and the conductivity too low, since the crystal has stiff bonds, with phonons up to 3553 cm⁻¹, and where such bonds swing, as in a molecular ion, this method can overstate four-phonon scattering. Hydrogen's zero-point motion is large, and its effect on the force constants is left out. In our test, r²SCAN gave LiH 1.5 times its measured conductivity, and NaH 3 times a pressed pellet's.", "A separate calculation of its harmonic spectrum, by frozen waves, found no imaginary mode at its own wavevectors.", "The remaining notes are on the crystal's structure and ground state.", "The crystal's relaxation moved far from the starting structure."]}, "run_times": {"this_property": ["Drawing of randomly displaced supercells: 5 s on 4 vCPUs (AMD EPYC).", "r²SCAN+U single point, 74 runs (spin-polarised): from 13 s (144 atoms, 3 k-points) to 3.2 min (240 atoms, 4 k-points) on 16 vCPUs, summing to 66 min.", "PBEsol+U single point, 2 runs (48 atoms, spin-polarised): 15 s (24 k-points) and 17 s (84 k-points) on 16 vCPUs.", "PBEsol+U relaxation (48 atoms, 24 k-points, spin-polarised, 8 steps): 23 s on 16 vCPUs (AMD EPYC).", "PBEsol+U single point with band energies, 3 runs (48 atoms, 84 k-points, spin-polarised): from 24 s (bands at 15 k-points) to 78 s (bands at 74 k-points) on 16 vCPUs, summing to 2.4 min.", "PBEsol+U DFPT permittivity and Born charges with their ground state (48 atoms, 45 k-points, further k-points of its own for the field's response, spin-polarised): 3.1 min on 16 vCPUs (Intel Xeon).", "phono3py and FourPhonon, phonon Boltzmann transport with three-phonon scattering and randomly sampled four-phonon processes, after a fit of force constants to given forces (48 atoms, 63 three-phonon q-points): 21 min on 16 vCPUs (AMD EPYC).", "Together these used 25 vCPU-hours."]}}